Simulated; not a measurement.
{"subject": "Si with Ga on 1.56% of the Si sites (7.7×10²⁰ cm⁻³)", "series": ["Dopants on 1.56% of the Si sites of Si (7.7×10²⁰ cm⁻³)", "Ga in Si"], "host": {"name": "Si", "space_group": "Fd-3m", "conventional_vectors_ang": {"a": [5.444, 0.0, 0.0], "b": [0.0, 5.444, 0.0], "c": [0.0, 0.0, 5.444]}, "about": "Its lattice was relaxed beforehand in our DFT code, with r²SCAN.", "conduction_edge_at": "0.83 of the way from Γ to X", "valence_edge_at": "Γ"}, "cell": {"about": "One neutral dopant in a periodic cell with the undoped lattice, so the dopants form an ordered array, all of them substitutional, with no pairs, clusters or compensating defects. It doesn't show whether so much can be dissolved, or how much of it would be active in a real sample. In particular, one neutral dopant can't form a negative DX centre by taking another's electron.", "formula": "Si63Ga", "nearest_dopants_apart_ang": 10.9, "vectors_ang": [[10.889, 0.0, 0.0], [0.0, 10.889, 0.0], [0.0, 0.0, 10.889]]}, "structure": {"method": "r²SCAN in VASP 6.6.1 (our patched build), on a k-mesh of 3×3×3, through Γ, with our own optimiser. PBEsol first relaxed 6 starts with no symmetry in a cell of 64 atoms: the dopant on its site, with its neighbours moved out or in, with a bond broken in either of two ways, and shaken. r²SCAN then relaxed the lowest few there, each with the symmetry that it nearly had, and the best once more with no symmetry and a bond stretched. A form with less symmetry is taken only if it's lower by about 0.03 eV. In r²SCAN, a dopant whose valence differs from the replaced atom's began with a moment, and unless one is given lost it, or was lower without it. A hybrid's own relaxation, which wasn't run, might trap a carrier that this leaves free.", "site": "Si site, beside 4 Si", "point_group": "-43m", "keeps_the_site's_symmetry": true, "dopant's_move_ang": 0.0, "bonds_ang": ["Si 2.382", "Si 2.382", "Si 2.382", "Si 2.382"], "the_replaced_atom's_bonds_ang": ["Si 2.357", "Si 2.357", "Si 2.357", "Si 2.357"], "atoms_near_the_dopant_ang": ["Ga 0.000 0.000 0.000", "Si -1.375 -1.375 -1.376", "Si -1.375 1.376 1.375", "Si 1.376 -1.375 1.375", "Si 1.376 1.376 -1.376", "Si -0.011 2.725 2.725", "Si 0.012 2.725 -2.725", "Si 0.012 -2.725 2.725", "Si -0.011 -2.725 -2.725", "Si 2.725 -0.011 2.725", "Si 2.725 0.011 -2.725", "Si 2.725 2.725 -0.011", "Si 2.725 -2.725 0.011", "Si -2.725 0.011 2.725", "Si -2.725 -0.011 -2.725", "Si -2.725 2.725 0.011", "Si -2.725 -2.725 -0.011"]}, "lattice_strain": {"method": "r²SCAN in VASP 6.6.1 (our patched build): the doped cell's stress, less the undoped cell's and corrected for the plane waves' cutoff and the forces left on its atoms, over the host's stiffness. This is the strain that would free the cell, to first order, averaged over the dopant's orientations. It includes the free carriers' own effect. The bands below are at the undoped lattice, and the gap's further change is the undoped host's under this strain, in r²SCAN.", "known_error": "Against measured lattices, for 17 dopants in Si, Ge, diamond, GaAs, GaSb and two oxides, the median error in the strain over the dopants' density was 0.25 Å³, or 9%, with every sign right, which passed our check. In those oxides, Nb's in SrTiO₃ was 1% too large, and Sn's in In₂O₃ 37% too small. It has no layered host.", "mean_linear_strain_percent": 0.071, "linear_strain_over_the_dopants'_density_ang3": 0.92, "gap's_further_change_eV": 0.004}, "bands": {"method": "Each method is a self-consistent run in VASP 6.6.1 (our patched build) on the structure above, with a Gaussian smearing of 0.08 eV and no spin–orbit coupling. Our own script unfolds its orbitals by projecting them on the host's Bloch states. A doped cell's band edge is where most of the weight of the host's edge state has gone, so the dopant's own states may lie in the gap beyond it. Where the dopant splits degenerate states, an edge or valley is the mean of those that fold onto one k-point of the cell. Changes are from the same cell with no dopant, and an edge's own shift is against the mean potential at the cores of the host's atoms beyond the dopant's neighbours. A share on an atom is that of the weight within all the atoms' spheres. Carriers count as free where over half of their orbital (or 35%, if that gives a whole number of them) lies on the host's few states nearest the edge, or nearly all on its nearest dozen, and the edge itself holds some. Two filled orbitals that share one such state evenly count as one. The plane waves reach 430 eV, with the PAW files Ga_d_GW and Si_GW. The undoped host's Fermi surface for that many carriers comes from fine k-meshes of its primitive cell, in the same method, at 0 K, and gives the rigid bands' values. The unfolded band's shift and slope at 4 pairs of k-points then give the values with the dopant, and those with the same carriers in a uniform background in its place. Those points lie away from the array's Bragg planes, on HSE06's surface for the nearest of 0.5, 1, 2 or 3 carriers in the cell. An ordered array also slows an orbital just by mixing in the host's states that it folds nearby, as a random alloy wouldn't. So the slope is divided by that which the same mixture of up to 14 of the nearest would have in the rigid bands. The Fermi level and the edges keep the array's repulsion between those states, except among nearly level ones, whose mean is taken. The optical mass is ne²/ε₀ωp², with ωp unscreened, so a measured plasma edge lies lower by about √ε∞. It has no enhancement by phonons. None of these functionals has the carriers' dynamical screening, which narrows a real doped crystal's gap, and only the hybrid has part of their exchange. The array folds host states near the valence edge onto each other, and the dopant's self-consistent potential mixes them. The scattering potential is the root-mean-square matrix element between those that first become nearly level, about 0.29 eV from the edge and 0.58 Å⁻¹ apart, times the cell's volume. Where a second band is nearly level at the same wavevector, the mean includes the element with it too, which may be zero by symmetry. In the Born approximation the rate of scattering between them goes as its square. It isn't a mobility, and says nothing of scattering between other states. It's left out where the dopant mixes them strongly with further levels.", "known_error": "The masses missed our check against measured plasma energies: for 10 pairs of host and dopant, HSE06's median error was 32%, and the meta-GGAs' 19 to 34%. In HSE06, Mo in In₂O₃ got no mass, and counts as a miss. P in Ge was within 1%, Sn in In₂O₃ about 10% too light, C in GaAs 45% too heavy, and Nb in SrTiO₃ 65% too light. Two labs' masses for Al in ZnO themselves differ by a factor of 1.8. The rise of the absorption edge, or of the Fermi level over the valence edge, missed our check: for 10 donors in oxides and GaN, HSE06's was always above the measured one, by a median of 0.24 eV, or 82%, and the meta-GGAs' by 0.23 to 0.29 eV. It had the right order in 39 of the 41 pairs of one lab's samples that differ by over 0.05 eV. The gap's narrowing by carriers missed our check: for Si in β-Ga₂O₃ and Zn in GaAs, HSE06 gave only about 12% of that inferred from measurements, and the meta-GGAs about 5%. In our tests on F in ZnO and Al in Si, a cutoff of 620 eV with finer grids moved the meta-GGAs' change of gap, Fermi level and mass by at most 1%. For Al in 54 atoms of Si, a finer k-mesh moved HSE06's by 3%, 1% and under 1%. The array's shape matters. For 147 dopants in two shapes of cell, scaled to one concentration, r²SCAN's change of gap differed by a median of 0.012 eV (28% of it), and for one in ten by over 0.04 eV, or more than its own size. Between two shapes of cell, for 120 donors and acceptors in r²SCAN, the dopant's effect on the Fermi level differed by a median of 0.006 eV (2% of its depth), and for one in ten by over 0.04 eV (9%). Its effect on the mass differed by under 4% of the mass for nine in ten.", "HSE06, a screened hybrid": {"k_mesh": "2×2×2, shifted off Γ", "spin": "It was run without spin.", "outcome": "Each dopant gives 1 free hole to the host's valence band, or 7.7×10²⁰ cm⁻³.", "undoped_gap_eV": 1.142, "gap_change_eV": -0.098, "conduction_edge": {"shift_eV": 0.057, "weight_kept_percent": 99, "on_the_dopant_percent": 1.4}, "valence_edge": {"shift_eV": 0.155, "weight_kept_percent": 94, "on_the_dopant_percent": 5.5}, "free_holes": {"with_the_dopant": {"fermi_level_below_the_valence_edge_eV": 0.247, "fermi_level_below_the_conduction_edge_eV": 1.291, "optical_mass_in_electron_masses": 0.363, "unscreened_plasma_energy_eV": 1.72}, "undoped_in_a_uniform_background": {"gap_change_eV": -0.007, "fermi_level_below_the_valence_edge_eV": 0.259, "optical_mass_in_electron_masses": 0.362, "unscreened_plasma_energy_eV": 1.72}, "undoped_with_rigid_bands": {"fermi_level_below_the_valence_edge_eV": 0.254, "optical_mass_in_electron_masses": 0.364, "unscreened_plasma_energy_eV": 1.71, "states_at_the_fermi_level_per_eV_cm3": 4.7e+21}}, "band_at_the_fermi_surface": {"slope_over_the_undoped_band's": 1.0, "at_each_pair_of_k_points": [1.0, 1.01, 1.01, 1.0], "with_only_the_seven_nearest_put_down_to_the_array": 0.98, "with_the_array's_own_slowing": 0.95, "weight_kept_percent": 88, "on_the_dopant_percent": 6.6, "mostly_in_its_shell": "p", "on_the_replaced_atom_when_undoped_percent": 1.6}, "scattering_potential_for_holes_eV_ang3": 79.0}, "r²SCAN, a meta-GGA": {"k_mesh": "6×6×6, shifted off Γ", "spin": "It was run without spin.", "outcome": "Each dopant gives 1 free hole to the host's valence band, or 7.7×10²⁰ cm⁻³.", "undoped_gap_eV": 0.779, "gap_change_eV": -0.07, "conduction_edge": {"shift_eV": 0.06, "weight_kept_percent": 99, "on_the_dopant_percent": 1.3}, "valence_edge": {"shift_eV": 0.13, "weight_kept_percent": 94, "on_the_dopant_percent": 5.5}, "free_holes": {"with_the_dopant": {"fermi_level_below_the_valence_edge_eV": 0.246, "fermi_level_below_the_conduction_edge_eV": 0.955, "optical_mass_in_electron_masses": 0.361, "unscreened_plasma_energy_eV": 1.72}, "undoped_in_a_uniform_background": {"gap_change_eV": 0.016, "fermi_level_below_the_valence_edge_eV": 0.257, "optical_mass_in_electron_masses": 0.36, "unscreened_plasma_energy_eV": 1.72}, "undoped_with_rigid_bands": {"fermi_level_below_the_valence_edge_eV": 0.257, "optical_mass_in_electron_masses": 0.359, "unscreened_plasma_energy_eV": 1.72, "states_at_the_fermi_level_per_eV_cm3": 4.7e+21}, "rigid_bands'_change_with_spin_orbit_coupling": {"fermi_level's_depth_eV": 0.015, "optical_mass_percent": 2}}, "band_at_the_fermi_surface": {"slope_over_the_undoped_band's": 1.0, "at_each_pair_of_k_points": [0.99, 1.0, 1.0, 0.99], "with_only_the_seven_nearest_put_down_to_the_array": 0.97, "with_the_array's_own_slowing": 0.94, "weight_kept_percent": 89, "on_the_dopant_percent": 6.6, "mostly_in_its_shell": "p", "on_the_replaced_atom_when_undoped_percent": 1.6}, "scattering_potential_for_holes_eV_ang3": 73.0}, "TASK, a meta-GGA made for band gaps": {"k_mesh": "6×6×6, shifted off Γ", "spin": "It was run without spin.", "outcome": "Each dopant gives 1 free hole to the host's valence band, or 7.7×10²⁰ cm⁻³.", "undoped_gap_eV": 1.024, "gap_change_eV": -0.075, "conduction_edge": {"shift_eV": 0.065, "weight_kept_percent": 99, "on_the_dopant_percent": 1.3}, "valence_edge": {"shift_eV": 0.14, "weight_kept_percent": 95, "on_the_dopant_percent": 5.2}, "free_holes": {"with_the_dopant": {"fermi_level_below_the_valence_edge_eV": 0.278, "fermi_level_below_the_conduction_edge_eV": 1.227, "optical_mass_in_electron_masses": 0.329, "unscreened_plasma_energy_eV": 1.8}, "undoped_in_a_uniform_background": {"gap_change_eV": 0.017, "fermi_level_below_the_valence_edge_eV": 0.29, "optical_mass_in_electron_masses": 0.328, "unscreened_plasma_energy_eV": 1.81}, "undoped_with_rigid_bands": {"fermi_level_below_the_valence_edge_eV": 0.29, "optical_mass_in_electron_masses": 0.327, "unscreened_plasma_energy_eV": 1.81, "states_at_the_fermi_level_per_eV_cm3": 4.2e+21}}, "band_at_the_fermi_surface": {"slope_over_the_undoped_band's": 0.99, "at_each_pair_of_k_points": [0.99, 1.0, 1.0, 0.99], "with_only_the_seven_nearest_put_down_to_the_array": 0.97, "with_the_array's_own_slowing": 0.95, "weight_kept_percent": 89, "on_the_dopant_percent": 6.4, "mostly_in_its_shell": "p", "on_the_replaced_atom_when_undoped_percent": 1.6}, "scattering_potential_for_holes_eV_ang3": 80.0}, "LAK, a meta-GGA made for gaps and bonding": {"k_mesh": "6×6×6, shifted off Γ", "spin": "It was run without spin.", "outcome": "Each dopant gives 1 free hole to the host's valence band, or 7.7×10²⁰ cm⁻³.", "undoped_gap_eV": 1.137, "gap_change_eV": -0.079, "conduction_edge": {"shift_eV": 0.062, "weight_kept_percent": 99, "on_the_dopant_percent": 1.2}, "valence_edge": {"shift_eV": 0.14, "weight_kept_percent": 93, "on_the_dopant_percent": 5.9}, "free_holes": {"with_the_dopant": {"fermi_level_below_the_valence_edge_eV": 0.24, "fermi_level_below_the_conduction_edge_eV": 1.297, "optical_mass_in_electron_masses": 0.379, "unscreened_plasma_energy_eV": 1.68}, "undoped_in_a_uniform_background": {"gap_change_eV": 0.016, "fermi_level_below_the_valence_edge_eV": 0.254, "optical_mass_in_electron_masses": 0.376, "unscreened_plasma_energy_eV": 1.69}, "undoped_with_rigid_bands": {"fermi_level_below_the_valence_edge_eV": 0.254, "optical_mass_in_electron_masses": 0.375, "unscreened_plasma_energy_eV": 1.69, "states_at_the_fermi_level_per_eV_cm3": 4.8e+21}}, "band_at_the_fermi_surface": {"slope_over_the_undoped_band's": 0.99, "at_each_pair_of_k_points": [0.99, 0.99, 0.99, 0.98], "with_only_the_seven_nearest_put_down_to_the_array": 0.96, "with_the_array's_own_slowing": 0.92, "weight_kept_percent": 86, "on_the_dopant_percent": 7.3, "mostly_in_its_shell": "p", "on_the_replaced_atom_when_undoped_percent": 1.6}, "scattering_potential_for_holes_eV_ang3": 81.0}, "agreement": "The methods agree on the number of free carriers. At the undoped lattice the gap narrows in HSE06, r²SCAN, TASK and LAK. Against the rigid bands', the optical mass changes by no more than 8% in HSE06, r²SCAN, TASK and LAK."}, "run_times": ["PBEsol relaxation of a doped cell in VASP, 6 runs (64 atoms): 161 to 376 s each on 8 vCPUs (AMD EPYC, Intel Xeon).", "r²SCAN relaxation of a doped cell in VASP (64 atoms): 581 s on 16 vCPUs (AMD EPYC).", "r²SCAN relaxation of a doped cell in VASP (64 atoms): 1,424 s on 32 vCPUs (AMD EPYC).", "r²SCAN bands of the doped cell in VASP (64 atoms): 311 s on 32 vCPUs (AMD EPYC).", "r²SCAN stress of the doped cell in VASP (64 atoms): 828 s on 16 vCPUs (Intel Xeon).", "r²SCAN stress of the undoped cell in VASP (64 atoms): 900 s on 16 vCPUs (AMD EPYC).", "r²SCAN bands of the undoped cell in VASP (64 atoms): 374 s on 32 vCPUs (Intel Xeon).", "r²SCAN bands of the undoped cell with carriers in a uniform background in VASP (64 atoms): 401 s on 32 vCPUs (AMD EPYC).", "TASK bands of the doped cell in VASP (64 atoms): 974 s on 32 vCPUs (AMD EPYC).", "TASK bands of the undoped cell in VASP (64 atoms): 392 s on 32 vCPUs (AMD EPYC).", "TASK bands of the undoped cell with carriers in a uniform background in VASP (64 atoms): 431 s on 32 vCPUs (AMD EPYC).", "LAK bands of the doped cell in VASP (64 atoms): 455 s on 32 vCPUs (AMD EPYC).", "LAK bands of the undoped cell in VASP (64 atoms): 403 s on 32 vCPUs (Intel Xeon).", "LAK bands of the undoped cell with carriers in a uniform background in VASP (64 atoms): 469 s on 32 vCPUs (AMD EPYC).", "HSE06 bands of the doped cell in VASP (64 atoms): 2,510 s on 32 vCPUs (AMD EPYC).", "HSE06 bands of the undoped cell in VASP (64 atoms): 1,644 s on 32 vCPUs (AMD EPYC).", "HSE06 bands of the undoped cell with carriers in a uniform background in VASP (64 atoms): 1,537 s on 32 vCPUs (AMD EPYC)."]}